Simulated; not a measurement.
{"formula": "RbNa2NpCl6", "space_group": "R3", "property": "relaxed structure and formation energy", "method": {"name": "r²SCAN+U (U = 1 eV on Np)", "program": "dft", "known_error": "On 18 oxides and halides of Np and Pu in our tests, each left out of the fit of its elements' energies, it missed measured formation enthalpies by 0.04 eV per atom on average, but, partly against estimated enthalpies, it put some halides 0.05 to 0.27 too low."}, "notes": ["A learned potential took the relaxation's first steps, and DFT finished it. No distortion of lower symmetry was looked for, except any that an order of spins or orbitals brings, so the crystal may be unstable against one.", "The values with spin–orbit coupling rest on a further run, with no atom moved and the spins started along c. All the others leave it out.", "The hull is built from a list of measured and predicted phases of these elements, in the same method. Most of those were relaxed by a learned potential and then loosely by DFT, which in a few left the potential's cell as it was.", "The energies of the metals with a U, and of O₂, F₂ and Cl₂, each have a shift that is fitted to measured formation enthalpies.", "In our tests on halides, partly against estimated enthalpies, the method favoured trivalent Np too much, by up to 0.25 eV per atom, which bears on the energy above the hull.", "A label such as Na1 counts that element's sites, in the structure's order.", "The formation energy is relative to bcc Rb, bcc Na, Np's fitted energy and Cl₂'s fitted energy.", "Our list of phases has no other structure of this formula, so none was compared.", "The moments on neptunium are the spins alone, without the orbital moment, which opposes the spin and is usually as large or larger. The real moments on neptunium, and their order, may be quite different, or they may vanish.", "Neptunium has no stable isotope, so this crystal is radioactive.", "The formation energy isn't corrected for spin–orbit coupling.", "In our tests on NpO₂ and PuO₂, the gap in r²SCAN+U was 0.9 to 1.4 eV too narrow (against the measured gaps in McCleskey et al., J. Appl. Phys. 113, 013515, 2013).", "r²SCAN+U can choose the wrong magnetic order, or give one to a crystal that really has none."], "caution": "Some of these results are doubtful; see the notes after them.", "structure": {"cell": {"a": 7.251, "c": 19.698}, "sites": [["Rb", "3a", 0, 0, 0], ["Na", "3a", 0, 0, 0.2083], ["Na", "3a", 0, 0, 0.721], ["Np", "3a", 0, 0, 0.5237], ["Cl", "9b", 0.0004, 0.3253, 0.1241], ["Cl", "9b", 0.0973, 0.7436, 0.285]], "relaxed_in": "r²SCAN+U (U = 1 eV on Np)", "before_relaxation": {"source": "a calculated one from the Alexandria database", "space_group": "R3", "cell": {"a": 7.325, "c": 20.059}, "sites": [["Rb", "3a", 0, 0, 0], ["Na", "3a", 0, 0, 0.2057], ["Na", "3a", 0, 0, 0.7182], ["Np", "3a", 0, 0, 0.5216], ["Cl", "9b", 0.0087, 0.334, 0.1209], ["Cl", "9b", 0.0929, 0.7346, 0.2797]]}}, "values": {"formation_energy_eV_per_atom": -2.239, "energy_above_hull_meV_per_atom": 45, "band_gap_eV": 2.88, "gap_is_direct": true, "least_direct_gap_eV": 2.88, "density_g_per_cm3": 3.23, "volume_Å3_per_atom": 29.9, "magnetic_order": "ferromagnetic", "kind_of_order_is_decided_in_this_method": false, "net_moment_μB_per_formula_unit": 4.0, "band_gap_with_spin_orbit_eV": 2.84, "dimensions_of_bonding": 3, "is_polar": true, "nearest_neighbours_Å": {"Na–Cl": 2.75, "Np–Cl": 2.77, "Rb–Cl": 3.2}, "neighbours": {"Rb": "6 Cl (3 at 3.20 and 3 at 3.40 Å) [RbCl₆ octahedron, angles 74 to 112°]", "Na1": "6 Cl (3 at 2.75 and 3 at 2.88 Å) [NaCl₆ octahedron, angles 80 to 98°]", "Na2": "6 Cl (3 at 2.81 and 3 at 2.88 Å) [NaCl₆ octahedron, angles 76 to 99°]", "Np": "6 Cl at 2.77 Å [NpCl₆ octahedron, angles 80 to 100°]", "Cl1": "1 Np at 2.77 Å, 2 Na at 2.81 and 2.88 Å and 1 Rb at 3.40 Å", "Cl2": "2 Na at 2.75 and 2.88 Å, 1 Np at 2.77 Å and 1 Rb at 3.20 Å"}, "shortest_distances_of_other_pairs_Å": {"Na–Np": 3.89}, "lowest_mixture_of_other_formulas": [{"formula": "NaCl", "space_group": "Fm-3m", "share_of_atoms": 0.4, "formation_energy_eV_per_atom": -2.086, "structure_is_from": "the Materials Project"}, {"formula": "Rb2NpCl5", "space_group": "Pnma", "share_of_atoms": 0.4, "formation_energy_eV_per_atom": -2.394, "structure_is_by_analogy": true}, {"formula": "NpCl3", "space_group": "P6_3/m", "share_of_atoms": 0.2, "formation_energy_eV_per_atom": -2.461, "structure_is_from": "the Materials Project"}], "energy_above_that_mixture_meV_per_atom": 45}, "notes_on_the_results": {"notes": ["Through its 6 Cl, Na1 shares edges with 3 Np, and corners with 6 Na (Na–Cl–Na 131 to 154°). Through its 6 Cl, Na2 shares a face with 1 Np, and corners with 6 Na (Na–Cl–Na 131 to 154°) and 3 Np. Through its 6 Cl, Np shares a face with 1 Na, edges with 3 Na, and corners with 3 Na. That count leaves out Rb.", "The magnetic order is undecided, since the lowest states are too close to rank with confidence. The spins lie 7.3 Å or more apart and hardly couple, so they would be paramagnetic at all but the lowest temperatures.", "Occupations of the f shells' natural orbitals, out of 1 for each spin, with U = 1 eV on Np: Np, majority 1.00 × 3, 0.99, 0.04 × 2, 0.01 and minority 0.03 × 3, 0.01 × 3, 0.00. These 5f orbitals are found without spin–orbit coupling, which would mix them, so the real states are combinations of them.", "The electrons with a U may settle in several states, and this is the lowest that a search found in this cell.", "The band gap is direct, at Γ. Both edges of the gap belong to the majority spin."]}, "run_times": {"relaxation_and_ground_state": ["The learned potential PET-OMat, first guess at the structure, which DFT may not use (10 atoms): 7 s on 4 vCPUs (AMD EPYC).", "r²SCAN+U single point, 8 runs (spin-polarised): from 21 s (10 atoms, 25 k-points, light settings) to 2.2 min (10 atoms, 5×5×5 k-mesh) on 4 vCPUs (Intel Xeon), summing to 7.7 min.", "r²SCAN+U single point, 4 runs (spin-polarised): from 28 s (20 atoms, 32 k-points, light settings) to 3.5 min (20 atoms, 100 k-points) on 16 vCPUs (Intel Xeon), summing to 5.5 min.", "r²SCAN+U search for the lowest filling of the orbitals, 2 runs (10 atoms, 2×2×2 k-mesh, spin-polarised, light settings): 22 to 26 s each on 4 vCPUs (Intel Xeon).", "r²SCAN+U relaxation (10 atoms, 50 k-points, spin-polarised, 6 steps): 34 s on 16 vCPUs (AMD EPYC).", "r²SCAN+U single point with band energies, 2 runs (10 atoms, 200 k-points, spin-polarised): 18 s (bands at 41 k-points) and 31 s (bands at 3 k-points) on 16 vCPUs.", "r²SCAN+U single point with band energies (10 atoms, 25 k-points, bands at 10 k-points, spin-polarised): 49 s on 4 vCPUs (Intel Xeon).", "r²SCAN+U+SOC single point with band energies (10 atoms, 25 k-points, bands at 10 k-points): 51 s on 16 vCPUs (Intel Xeon).", "Together these used 2.7 vCPU-hours."]}}